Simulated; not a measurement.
{"formula": "CaPd3Ti4O12", "space_group": "Im-3", "property": "infrared spectrum", "method": {"name": "r²SCAN, from the harmonic vibrations at Γ and the Born charges", "program": "dft", "known_error": "In our tests of r²SCAN on 200 measured infrared and Raman lines of 41 crystals, half of the frequencies were within 1.6% and nine in ten within 7%, soft ones worst, but no intensity was compared with a measurement."}, "notes": ["By symmetry, the optical modes are 2Ag + 2Eg + 4Tg, seen in Raman spectra alone; 11Tu, seen in infrared spectra alone; and 2Au + 2Eu, seen in neither.", "Only a few kinds of bond are examined in naming a mode's motion, so it may also stretch others.", "An imaginary frequency means that in r²SCAN the crystal would distort along that vibration.", "The lines are at their harmonic, transverse frequencies, and a negative one is imaginary. Stability away from Γ wasn't calculated. Intensities are areas, averaged over directions and for a mole of the formula as it's written. A relative one has the largest as 100, and is null where symmetry forbids the line. Only the main shares of the kinetic energy are given.", "The remaining notes are on the crystal's structure and ground state.", "The measured crystal that matches it was made under high pressure, and may be only metastable at normal pressure."], "caution": "Some of these results are doubtful; see the notes after them.", "values": {"infrared_active_lines": 11, "strongest_line_cm-1": null, "as_calculated_for_the_unstable_structure": {"strongest_line_cm-1": null, "its_intensity_km_per_mol": null, "total_intensity_km_per_mol": 38516, "highest_polar_longitudinal_frequency_cm-1": 646, "lines": [{"frequency_cm-1": -95, "symmetry": "Eu", "relative_intensity": null, "raman_active": false, "kinetic_energy": "Ti 100%"}, {"frequency_cm-1": -88, "symmetry": "Tu", "relative_intensity": 100, "raman_active": false, "kinetic_energy": "Ti 71%, Pd 15%", "motion": "stretches Ti–O"}, {"frequency_cm-1": -55, "symmetry": "Au", "relative_intensity": null, "raman_active": false, "kinetic_energy": "Ti 99%", "motion": "stretches Ti–O"}, {"frequency_cm-1": 129, "symmetry": "Tu", "relative_intensity": 0, "raman_active": false, "kinetic_energy": "Pd 63%, O 16%"}, {"frequency_cm-1": 141, "symmetry": "Tu", "relative_intensity": 0, "raman_active": false, "kinetic_energy": "Pd 84%"}, {"frequency_cm-1": 167, "symmetry": "Tu", "relative_intensity": 2, "raman_active": false, "kinetic_energy": "Ca 62%, Pd 21%"}, {"frequency_cm-1": 264, "symmetry": "Tu", "relative_intensity": 30, "raman_active": false, "kinetic_energy": "O 80%, Pd 17%"}, {"frequency_cm-1": 294, "symmetry": "Tg", "relative_intensity": null, "raman_active": true, "kinetic_energy": "O 100%"}, {"frequency_cm-1": 304, "symmetry": "Eg", "relative_intensity": null, "raman_active": true, "kinetic_energy": "O 100%"}, {"frequency_cm-1": 308, "symmetry": "Tu", "relative_intensity": 32, "raman_active": false, "kinetic_energy": "O 55%, Ti 38%"}, {"frequency_cm-1": 340, "symmetry": "Tu", "relative_intensity": 0, "raman_active": false, "kinetic_energy": "Ti 65%, O 20%"}, {"frequency_cm-1": 350, "symmetry": "Tu", "relative_intensity": 47, "raman_active": false, "kinetic_energy": "O 54%, Ti 29%", "motion": "stretches Ti–O"}, {"frequency_cm-1": 382, "symmetry": "Eu", "relative_intensity": null, "raman_active": false, "kinetic_energy": "O 100%", "motion": "stretches Ti–O"}, {"frequency_cm-1": 402, "symmetry": "Au", "relative_intensity": null, "raman_active": false, "kinetic_energy": "O 99%", "motion": "stretches Ti–O"}, {"frequency_cm-1": 423, "symmetry": "Tu", "relative_intensity": 0, "raman_active": false, "kinetic_energy": "O 62%, Ti 30%"}, {"frequency_cm-1": 424, "symmetry": "Tg", "relative_intensity": null, "raman_active": true, "kinetic_energy": "O 100%", "motion": "stretches Ti–O and Pd–O"}, {"frequency_cm-1": 428, "symmetry": "Ag", "relative_intensity": null, "raman_active": true, "kinetic_energy": "O 100%"}, {"frequency_cm-1": 488, "symmetry": "Tg", "relative_intensity": null, "raman_active": true, "kinetic_energy": "O 100%", "motion": "stretches Ti–O"}, {"frequency_cm-1": 490, "symmetry": "Tu", "relative_intensity": 10, "raman_active": false, "kinetic_energy": "O 73%", "motion": "stretches Pd–O"}, {"frequency_cm-1": 516, "symmetry": "Tu", "relative_intensity": 0, "raman_active": false, "kinetic_energy": "O 92%", "motion": "stretches Pd–O and Ti–O"}, {"frequency_cm-1": 526, "symmetry": "Ag", "relative_intensity": null, "raman_active": true, "kinetic_energy": "O 100%", "motion": "stretches Pd–O"}, {"frequency_cm-1": 569, "symmetry": "Eg", "relative_intensity": null, "raman_active": true, "kinetic_energy": "O 100%", "motion": "stretches Pd–O"}, {"frequency_cm-1": 686, "symmetry": "Tg", "relative_intensity": null, "raman_active": true, "kinetic_energy": "O 100%", "motion": "stretches Ti–O"}]}}, "structure": {"cell": {"a": 7.494}, "sites": [["Ca", "2a", 0, 0, 0], ["Pd", "6b", 0, 0.5, 0.5], ["Ti", "8c", 0.25, 0.25, 0.25], ["O", "24g", 0, 0.179, 0.2947]], "relaxed_in": "r²SCAN", "starting_structure": "a measured one from the Crystallography Open Database"}, "ground_state": {"method": "r²SCAN", "program": "dft", "energy_above_hull_meV_per_atom": 80, "magnetic_order": "none"}, "notes_on_the_results": {"notes": ["The mode at 88i cm⁻¹ would give the strongest line if its frequency were real. No line or strength counts as a value, since the structure is unstable.", "The Born charges, as means over directions and each element's atoms, are 2.53 for Ca, 1.46 for Pd, 7.48 for Ti and −3.07 for O. A line's dipole needn't follow from the mean Born charges, since their principal values run from 0.14 to 2.30 for Pd and from −4.67 to −1.63 for O.", "The remaining notes are on the crystal's structure and ground state.", "In our tests on compounds of Rh, Ir, Pd, Pt or Au with oxygen or a halogen, so narrow a gap in r²SCAN was typically 45 to 65% narrower than HSE06's, which may itself be too wide."]}, "run_times": {"this_property": ["r²SCAN DFPT Γ-point phonons, permittivity and Born charges with their ground state (20 atoms, 6×6×6 k-mesh, further k-points of its own for the field's response): 3.4 min on 4 vCPUs (AMD EPYC 9R45)."]}}